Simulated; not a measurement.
{"formula": "CuAlTeSe", "space_group": "I2_12_12_1", "property": "lattice thermal conductivity", "of": {"temperature_K": 600}, "method": {"name": "the phonons' Boltzmann equation with three-phonon, four-phonon and isotope scattering, and wave-like tunnelling between branches, on forces from r²SCAN", "program": "The DFT code, phono3py 4.13 and FourPhonon 1.3, with our own scripts for the force constants", "known_error": "In our test of r²SCAN near 300 K on 7 crystals with such strongly damped phonons, it was typically a factor of 1.4 from the measured value, and mostly too low."}, "notes": ["Te and Se are ordered here on sites with like surroundings, over which a real sample may mix them at random. The conductivity is the ordered model's. Scattering by disorder is left out, so the disordered alloy's may be several times lower, above all where it mixes unlike masses.", "The conductivity is a mean over directions, for the perfect lattice as it is at 0 K, whether or not that survives to this temperature.", "The force constants were fitted to the forces in 178 randomly displaced supercells, with Born charges found by perturbation theory with r²SCAN.", "The strongest bonds set the cubic forces' share, which says little of a loosely held atom.", "The carriers' medians are weighted by the heat that each mode carries, and that of the free path needn't be the product of the other two. These medians follow whichever modes still carry the heat, so more scattering can raise them.", "Branches are counted from the lowest at each wavevector.", "The phonons' mesh has 1,210 wavevectors, and a listed mode's share of the heat is that of all its equivalent wavevectors together. The modes nearest Γ also stand for the longer waves that the mesh misses, so their shares, and those of the lowest frequencies, depend on the mesh. The four-phonon rates are sampled at random, so the lifetime and share of a mode that is scattered mostly that way can be far off.", "Tunnelling between branches is in the conductivity, and is left out of the shares of the heat and of the medians.", "The grains' walls are taken to scatter every phonon. The values by axis within one grain have the bulk crystal's tunnelling.", "Wavevectors q are in the reciprocal axes of the conventional cell.", "The values leave out spin–orbit coupling.", "The remaining notes are on the crystal's structure and ground state.", "r²SCAN puts Cu's and Ag's filled d levels too high, so such a compound's gap is typically 0.6 to 1.1 eV too narrow, and can close.", "With spin–orbit coupling a gap in r²SCAN is usually too narrow, so it needn't be nearer the real one than the gap without."], "caution": "Some of these results are doubtful; see the notes after them.", "structure": {"cell": {"a": 5.835, "b": 5.831, "c": 11.495}, "sites": [["Cu", "4c", 0, 0.25, 0.1362], ["Al", "4c", 0, 0.25, 0.6341], ["Te", "4b", 0.25, 0.0091, 0], ["Se", "4a", 0.7447, 0, 0.25]], "relaxed_in": "r²SCAN", "starting_structure": "a calculated one from the Open Quantum Materials Database"}, "values": {"conductivity_W_per_m_K": 2.2, "conductivity_by_axis_W_per_m_K": {"a": 2.2, "b": 2.2, "c": 2.3}, "isotopically_pure_conductivity_W_per_m_K": 2.2, "conductivity_in_100_nm_grains_W_per_m_K": 1.4, "conductivity_by_axis_within_one_100_nm_grain_W_per_m_K": {"a": 1.4, "b": 1.4, "c": 1.3}, "frequency_below_which_heat_is_carried_in_100_nm_grains_cm-1": {"50%": 39, "90%": 82}, "percent_of_heat_by_the_lowest_three_branches_in_100_nm_grains": 81, "lattice_thermal_diffusivity_mm2_per_s": 1.4, "isochoric_heat_capacity_MJ_per_m3_K": 1.66, "heat_carriers": {"median_free_path_nm": 59, "median_speed_km_per_s": 2.2, "median_lifetime_ps": 21, "percent_of_heat_capacity_that_carries_half_the_heat": 0.42}, "frequency_below_which_heat_is_carried_cm-1": {"50%": 30, "90%": 65}, "percent_of_heat_by_frequency_cm-1": {"0 to 20": 24, "20 to 30": 27, "30 to 40": 18, "40 to 50": 15, "50 to 60": 5, "60 to 70": 3, "70 to 80": 2, "80 to 90": 1, "over 90": 5}, "percent_of_heat_by_branch": {"1": 39, "2": 33, "3": 16, "4": 1, "5": 3, "6": 1, "7 to 24": 6}, "modes_that_carry_the_most_heat": [{"branch": 1, "at": "q = (0, 0, 1/5)", "equivalent_wavevectors": 2, "frequency_cm-1": 15, "speed_km_per_s": 2.6, "lifetime_ps": 140, "percent_of_heat": 3.2}, {"branch": 2, "at": "q = (1/11, 0, 0)", "equivalent_wavevectors": 2, "frequency_cm-1": 14, "speed_km_per_s": 2.7, "lifetime_ps": 150, "percent_of_heat": 3.2}, {"branch": 3, "at": "q = (0, 0, 1/5)", "equivalent_wavevectors": 2, "frequency_cm-1": 24, "speed_km_per_s": 4.0, "lifetime_ps": 52, "percent_of_heat": 2.9}, {"branch": 2, "at": "q = (1/11, 1/11, 1/5)", "equivalent_wavevectors": 8, "frequency_cm-1": 20, "speed_km_per_s": 2.0, "lifetime_ps": 66, "percent_of_heat": 2.5}, {"branch": 2, "at": "q = (0, 0, 1/5)", "equivalent_wavevectors": 2, "frequency_cm-1": 16, "speed_km_per_s": 2.6, "lifetime_ps": 110, "percent_of_heat": 2.5}, {"branch": 2, "at": "q = (0, 1/11, 0)", "equivalent_wavevectors": 2, "frequency_cm-1": 15, "speed_km_per_s": 2.7, "lifetime_ps": 120, "percent_of_heat": 2.5}, {"branch": 1, "at": "q = (1/11, 1/11, 0)", "equivalent_wavevectors": 4, "frequency_cm-1": 14, "speed_km_per_s": 1.9, "lifetime_ps": 140, "percent_of_heat": 2.5}, {"branch": 1, "at": "q = (0, 1/11, 1/5)", "equivalent_wavevectors": 4, "frequency_cm-1": 14, "speed_km_per_s": 1.9, "lifetime_ps": 120, "percent_of_heat": 2.2}], "heat_capacity_weighted_anharmonic_linewidth_percent_of_frequency": 4.7, "that_linewidth_without_four_phonon_scattering_percent": 2.4, "cubic_forces_at_classical_thermal_displacements_percent_of_harmonic": 29, "four_phonon_percent_of_heat_carrying_phonons_scattering": 22, "tunnelling_percent_of_conductivity": 6}, "ground_state": {"method": "r²SCAN", "program": "dft", "energy_above_hull_meV_per_atom": 26, "magnetic_order": "none"}, "notes_on_the_results": {"notes": ["The conductivity would be 31% higher without four-phonon scattering, and unchanged in the relaxation-time approximation.", "Our own correction for the longest sound waves, which phono3py's mesh samples poorly, gives 16% of the conductivity.", "Tunnelling isn't calculated again for the mean values without four-phonon scattering, with one isotope of each element and in grains, but is held at 0.14 W/(m K).", "By the fitted force constants, the lowest optical mode at Γ is 60 cm⁻¹, with 48% of its kinetic energy on Cu, 30% on Te and 18% on Se; and the lowest mode of the waves that double the cell, at q = (1/2, 1/2, 0), is 47 cm⁻¹, with 59% of its kinetic energy on Te and 33% on Cu.", "At 600 K its phonons are strongly damped. Heat then also shifts their frequencies, which is left out, and can change the value by a third or more.", "A separate calculation of its harmonic spectrum, by frozen waves, found no imaginary mode at its own wavevectors."]}, "run_times": {"this_property": ["Drawing of randomly displaced supercells: 2 s on 4 vCPUs (Intel Xeon).", "r²SCAN single point, 100 runs: from 10 s (32 atoms, 12 k-points) to 23 s (40 atoms, 12 k-points) on 16 vCPUs (AMD EPYC), summing to 24 min.", "r²SCAN single point, 82 runs: from 18 s (24 atoms, 9 k-points) to 40 s (24 atoms, 18 k-points) on 4 vCPUs (AMD EPYC), summing to 38 min.", "r²SCAN DFPT permittivity and Born charges with their ground state (8 atoms, 128 k-points, further k-points of its own for the field's response): 54 s on 16 vCPUs (AMD EPYC).", "phono3py and FourPhonon, phonon Boltzmann transport with three-phonon scattering and randomly sampled four-phonon processes, after a fit of force constants to given forces (8 atoms, 1,210 three-phonon q-points): 2.3 min on 16 vCPUs (AMD EPYC).", "Together these used 9.7 vCPU-hours."]}}